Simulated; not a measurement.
{"formula": "C4H4N2", "space_group": "P2_1/c", "property": "relaxed structure and formation energy", "method": {"name": "r²SCAN+rVV10", "program": "dft", "known_error": "On molecular and organic crystals with hydrogen in our tests, none with a Hubbard U, it put 14 formation energies 0.1 eV per atom below their measured enthalpies, and made volumes 5% too small, on average. Its competing phases and elements may have used any of our builds. Put on one zero, their energies agreed within 0.13 meV per atom in nine of ten, but about one magnetic run in fifty ended in another state."}, "notes": ["The hull is built from a list of measured and predicted phases of these elements, in the same method. Most of those were relaxed by a learned potential and then loosely by DFT, which in a few left the potential's cell as it was.", "The formation energy leaves out zero-point energy, which matters with so much hydrogen.", "The cohesive energy is relative to free atoms, and not to free molecules.", "An organic compound can lie far above the hull and still keep, since its bonds change only over high barriers.", "The groups are judged by their atoms' distances, and leave out bonds to metals.", "A label such as C1 counts that element's sites, in the structure's order.", "The formation energy is relative to graphite, H₂ molecules and N₂ molecules.", "In a crystal of molecules, the gap in r²SCAN+rVV10 was typically 35 to 45% narrower than by G₀W₀ in our tests."], "values": {"formation_energy_eV_per_atom": 0.062, "energy_above_hull_meV_per_atom": 266, "cohesive_energy_eV_per_atom": 4.91, "band_gap_eV": 2.74, "gap_is_direct": false, "least_direct_gap_eV": 3.1, "density_g_per_cm3": 1.4, "volume_Å3_per_atom": 9.49, "magnetic_order": "none", "covalent_groups_of_non_metals_per_formula_unit": {"C4H4N2": 1}, "dimensions_of_bonding": 0, "is_polar": false, "nearest_neighbours_Å": {"C–H": 1.09, "C–N": 1.33}, "neighbours": {"C1, C2, C3 and C4": "1 H at 1.09 Å, 1 N at 1.33 to 1.34 Å and 1 C at 1.39 Å (N–C–C 122°)", "H1, H2, H3 and H4": "1 C at 1.09 Å", "N1 and N2": "2 C at 1.33 to 1.34 Å (116° apart)"}, "lowest_mixture_of_other_formulas": [{"formula": "NH3", "space_group": "P2_13", "share_of_atoms": 0.4, "formation_energy_eV_per_atom": -0.365, "structure_is_from": "the Materials Project"}, {"formula": "C", "share_of_atoms": 0.35}, {"formula": "C3H6N6", "space_group": "P2_1/c", "share_of_atoms": 0.25, "formation_energy_eV_per_atom": -0.23}], "energy_above_that_mixture_meV_per_atom": 266}, "measured": ["Measured at 305 K: a = 11.239 Å, b = 3.817 Å, c = 11.060 Å and β = 116.79° (Patyk et al., Crystal Growth & Design, 2015; COD 4516571). The relaxed volume is 10.3% smaller. In the measured cell, the relaxed fractional coordinates put every atom but H within 0.15 Å of its measured place, and every H within 0.35 Å. A measured place of H is often rough, above all where it was found with X-rays, which hardly see H and put it too near the atom that it is bonded to.", "Measured: volume 10.59 Å³/atom (305 K, diffraction)."], "structure": {"cell": {"a": 10.927, "b": 3.572, "c": 10.92, "beta": 117.02}, "sites": [["C", "4e", 0.0509, 0.1176, 0.1296], ["C", "4e", 0.1285, 0.1257, 0.0581], ["C", "4e", 0.3705, 0.6193, 0.9412], ["C", "4e", 0.4508, 0.6291, 0.0831], ["H", "4e", 0.0926, 0.2169, 0.2351], ["H", "4e", 0.2337, 0.2264, 0.1078], ["H", "4e", 0.2652, 0.7205, 0.8954], ["H", "4e", 0.4102, 0.7366, 0.1506], ["N", "4e", 0.0783, 0.4918, 0.4283], ["N", "4e", 0.4192, 0.4899, 0.8573]], "relaxed_in": "r²SCAN+rVV10", "before_relaxation": {"source": "a measured one from the Crystallography Open Database", "space_group": "P2_1/c", "cell": {"a": 11.239, "b": 3.817, "c": 11.06, "beta": 116.79}, "sites": [["C", "4e", 0.0465, 0.1114, 0.1245], ["C", "4e", 0.1245, 0.0934, 0.0619], ["C", "4e", 0.3774, 0.6101, 0.9465], ["C", "4e", 0.4529, 0.604, 0.0821], ["H", "4e", 0.0826, 0.1938, 0.2131], ["H", "4e", 0.2134, 0.1604, 0.1092], ["H", "4e", 0.2901, 0.6908, 0.9122], ["H", "4e", 0.4154, 0.6804, 0.1371], ["N", "4e", 0.0799, 0.5156, 0.4357], ["N", "4e", 0.4222, 0.5057, 0.8598]]}}, "notes_on_the_results": {"notes": ["DFT reaches this structure both by itself and after a learned potential has taken the relaxation's first steps. No distortion of lower symmetry was looked for, except any that an order of spins or orbitals brings, so the crystal may be unstable against one.", "Its volume ends 10% smaller and its cell's b ends 6% shorter than in the measured structure from which it began. The calculation leaves out thermal and zero-point expansion.", "The strongest bonds, judged by their lengths, form separate C₄H₄N₂ groups, and the shortest contact between those is H–N at 2.40 Å. Between atoms other than H it is C–N at 3.35 Å.", "Another structure of this formula, a measured one (COD 4516344) in space group Pna2_1, made of separate C₄H₄N₂ molecules whose atoms are bonded differently, lies 20 meV per atom below the crystal. That structure has a formation energy of 0.042 eV per atom and 9.5 Å³ per atom, and is listed with 40 atoms in its primitive cell. On its own mesh of k-points, that structure's gap is 3.5 eV in r²SCAN+rVV10.", "No moments survive from a start with parallel spins.", "The band gap is indirect, from Γ to the zone-boundary point k = (0.5, 0.5, −0.5). The least direct gap lies at a point near k = (0, 0.33, 0). Here k is in the reciprocal axes of the conventional cell."]}, "run_times": {"relaxation_and_ground_state": ["The learned potential PET-MAD, first guess at the structure, which DFT may not use (40 atoms): 17 s on 4 vCPUs (AMD EPYC).", "r²SCAN+rVV10 single point, 2 runs (40 atoms, 24 k-points, spin-polarised): 8 to 9 s each on 16 vCPUs (AMD EPYC).", "r²SCAN+rVV10 relaxation, 5 runs (40 atoms): from 8 s (32 k-points, 2 steps) to 19 s (24 k-points, 13 steps) on 16 vCPUs (AMD EPYC), summing to 59 s.", "r²SCAN+rVV10 single point with band energies, 2 runs (40 atoms, 32 k-points): 7 s (bands at 22 k-points) and 13 s (bands at 68 k-points) on 16 vCPUs (AMD EPYC).", "Together these used 27 vCPU-minutes."]}}